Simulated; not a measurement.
{"formula": "IrPd2Pt", "space_group": "P4mm", "property": "plasma frequency and Fermi velocity", "method": {"name": "r²SCAN", "program": "The DFT code and BoltzTraP2 26.3.1", "known_error": "In our tests on 28 metals, its plasma frequencies missed the measured ones by 13% in the median and were mostly too high, most of all in the magnets Fe and FeSn, at 1.7 and 2.6 times the measured."}, "notes": ["BoltzTraP2 interpolated the bands from 767 irreducible k-points. The sums over the Fermi surface are at 300 K, without spin–orbit coupling. The plasma frequency is Drude's, unscreened. All electrons are taken to have one mean free path λ, which isn't calculated. Correlations that make electrons heavier are left out.", "These are the figures of the magnetic order that is given, and can change much with that order.", "The remaining notes are on the crystal's structure and ground state.", "The magnetic orders were compared without spin–orbit coupling, which is strong on Ir, and can change which is lowest."], "caution": "The crystal's structure or ground state is in some doubt; see the notes after the results.", "structure": {"cell": {"a": 2.764, "c": 7.763}, "sites": [["Ir", "1a", 0, 0, 0], ["Pd", "1a", 0, 0, 0.5004], ["Pd", "1b", 0.5, 0.5, 0.7567], ["Pt", "1b", 0.5, 0.5, 0.2428]], "relaxed_in": "r²SCAN", "starting_structure": "a calculated one from the Alexandria database"}, "values": {"plasma_frequency_eV": 5.85, "rms_fermi_velocity_1e5_m_per_s": 3.65, "resistivity_times_mean_free_path_1e-16_ohm_m2": 6.17, "lowest_plasma_frequency_eV": 5.36, "highest_plasma_frequency_eV": 6.07, "resistivity_times_mean_free_path_along_best_axis_1e-16_ohm_m2": 5.72, "resistivity_times_mean_free_path_along_worst_axis_1e-16_ohm_m2": 7.32, "spin_polarisation_of_current_percent": -9}, "ground_state": {"method": "r²SCAN", "program": "dft", "energy_above_hull_meV_per_atom": 88, "magnetic_order": "ferromagnetic", "kind_of_order_is_decided_in_this_method": false}, "notes_on_the_results": {"notes": ["The plasma frequency is 6.07 eV in the ab plane and 5.36 along c, with a root mean square of 5.85.", "The resistivity times λ is 5.72 × 10⁻¹⁶ Ω m² in the ab plane and 7.32 along c, with a harmonic mean of 6.17.", "The mean plasma frequency is 3.95 eV for the majority spin and 4.31 eV for the minority spin, which add in squares. In these sums the two spins have 0.82 and 0.63 states per eV and atom, with root-mean-square velocities of 3.28 and 4.07 × 10⁵ m/s. With one relaxation time, the current's spin polarisation is 9%, in favour of the minority spin.", "The remaining notes are on the crystal's structure and ground state.", "The magnetic order is undecided, since the lowest states are too close to rank with confidence. DFT often gives a metal weak moments that the real one lacks, so this one's may not be real.", "Spin–orbit coupling takes the ground state's largest spin moment from 0.43 to 0.09 μB."]}, "run_times": {"this_property": ["r²SCAN single point with band energies, 5 runs (4 atoms, 3,468 k-points, spin-polarised): from 16 s (bands at 126 k-points) to 21 s (bands at 320 k-points) on 16 vCPUs (AMD EPYC), summing to 89 s.", "BoltzTraP2, band interpolation and Boltzmann transport, 3 runs (4 atoms, 23 bands): from 20 s (126 irreducible k-points) to 42 s (767 irreducible k-points) on 4 vCPUs (AMD EPYC), summing to 86 s.", "Together these used 29 vCPU-minutes."]}}